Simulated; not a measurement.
{"title": "The resistivity that dilute N adds to CuAl", "method": "Plane-wave PAW DFT in our DFT code, at 570 eV with a Fermi–Dirac smearing of 0.1 eV. In a small cell of 80 sites, r²SCAN relaxed each defect from one or more shaken starts with no symmetry, and the lowest end was searched for lower electronic and magnetic states in each functional but LAK, which is run without spin, and only where r²SCAN finds no moment. A moment that gains under 0.01 eV is dropped. That form, and up to two within 0.2 eV of it, were then relaxed with their symmetry held in a large cell of 240 sites at the crystal's own lattice, which chose between them. The resistivity is that of a lone defect in the infinite metal, to all orders in the large cell's self-consistent potential (on 3×3×3 k-points), and is averaged over its equivalent sites and orientations. One at.% is one defect for each 100 of the crystal's atoms. Between the sites, a separate search in that small cell began from the host's own relaxed interstitials, with the guest in the place of a neighbouring host atom. Up to five of its lowest new ends were further starts, and were ranked in the large cell too. One is taken if it's lower by about 0.02 eV or more. At the Al site 2d, the Al site 4i (number 1), the Al site 4i (number 2) and the Cu site 4i (number 1), a separate search in that small cell began with the guest in holes beside the empty site, or in the place of an unlike neighbour that had moved onto it. A few of its lowest new ends were further starts, and were ranked in the large cell too. One is taken if it's lower by about 0.02 eV or more. At the Al site 4i (number 2), a lower form of another sort, with the guest well off that site or a host atom off its own, is given separately, as a pair. Its gain is from the final runs, while the energies of the next lowest ends are the relaxations', so the two can differ. PBEsol, RPBE and LAK take the same structure, scaled to their own volume of the crystal. It's the cold, dilute limit, with no phonons, clusters or Kondo effect, and with no spin–orbit coupling unless that is named.", "our tests": "In our r²SCAN tests on about ten symmetric defects in six good metals, a denser mesh or a smearing of 0.04 eV changed the resistivity by at most 2%, and a cell of half the size by at most 4% (or 5% for one very weak scatterer). On 28 impurities' places, about twice as many fresh starts of the same kinds found nothing lower by more than about 0.01 eV, but other kinds of start often did. The functionals' spread is no bound on the error. Every guest between the sites also had a separate search, which began with it in a host atom's place. That found a lower form for about one in twelve, all in compounds, and their records give that form or tell of it. About half of all the guests between the sites also had a wider search in VASP, which led to a form lower than ours for about 4% of them, so some of the rest probably have one too. Where H, B, C, N, O, F, P, S, Cl or Ar stands for a host atom, it was also searched from farther off that site. That found a lower form or pair at about one site in five, as their records say. Other guests had that search only in a few roomy hosts. About 600 of the searched sites also had a wider search in VASP, which led to a still lower form or pair at about 4% of them, so some of the rest probably have one too.", "lab check": "This method passed its lab check on elemental metals. The main method differed from the measured residual resistivities of 67 solutes and vacancies, in 12 elemental metals, by 30% on average, where our limit for passing is 35%. The 6 vacancies were off by a factor of 1.6 on average (5 too high), and the 12 solutes in cobalt by a factor of 1.6 on average (11 too low). The worst was a magnetic solute, too low by a factor of 4.9 in r²SCAN, but within a quarter in three other functionals. The main method differed from 6 less certain values, among them Ru's only two, by a factor of 2.3 on average. We found no measurement for Rh, Ir or a compound.", "host": {"formula": "CuAl", "structure": "space group C2/m", "space group": "C2/m (12)", "a, b and c in r²SCAN, Å": [11.977, 4.065, 6.856], "α, β and γ, degrees": [90.0, 124.9, 90.0]}, "defects": [{"defect": "N between the sites", "the added resistivity in the dilute limit, in µΩ·cm per at.%, as a mean over directions": {"r²SCAN": 17.3, "PBEsol": 16.9, "RPBE": 16.4, "LAK": 17.3}, "the methods' range, as % of their mean": 5, "that resistivity along each axis, in r²SCAN": {"a": 23.1, "b": 12.2, "c": 16.6}, "that resistivity from the small cell, in r²SCAN": {"relaxed": 17.4}, "the relaxed defect, in r²SCAN": {"nearest atoms' distances from it, Å (and those of their sites in the perfect crystal)": ["1 Al at 1.89 (1.88)", "2 Al at 1.96 (2.04)", "1 Al at 1.98 (2.12)", "1 Cu at 2.00 (1.55)"], "largest move of a host atom, Å": 0.45, "swelling of the crystal at a fixed number of sites, Å³, from the stress": 5.8, "Bader charge, e": -2.47}, "search": {"starts": 9, "of which ended in this form": 2, "next lowest ends, in r²SCAN": [{"eV higher, in the large cell": 0.04, "nearest atoms": {"Al": 4}, "shortest distance, Å": 1.86}, {"eV higher, in the large cell": 0.08, "nearest atoms": {"Al": 4}, "shortest distance, Å": 1.86}, {"eV higher, in the small cell": 1.02, "nearest atoms": {"Al": 2, "Cu": 3}, "shortest distance, Å": 1.78}]}}, {"defect": "N at a vacancy of Cu, near Cu on the Al site 2d", "the added resistivity in the dilute limit, in µΩ·cm per at.%, as a mean over directions": {"r²SCAN": 25.8, "PBEsol": 25.1, "RPBE": 24.4, "LAK": 25.9}, "the methods' range, as % of their mean": 6, "that resistivity along each axis, in r²SCAN": {"a": 34.1, "b": 19.8, "c": 22.1}, "that resistivity from the small cell, in r²SCAN": {"relaxed": 26.4}, "the relaxed defect, in r²SCAN": {"nearest atoms' distances from it, Å (and those of their sites in the perfect crystal)": ["1 Al at 1.83 (1.80)", "2 Al at 1.87 (2.06)", "1 Cu at 2.09 (1.38)"], "largest move of a host atom, Å": 2.24, "distance from the site's middle, Å": 2.18, "its distance from the nearest site, which is Cu's, Å": 1.38, "host atoms that moved over 1 Å": ["Cu by 2.24 Å, to 0.15 Å from the nearest site, which is Al's"], "swelling of the crystal at a fixed number of sites, Å³, from the stress": -3.5, "Bader charge, e": -2.33}, "search": {"starts": 9, "of which ended in this form": 1, "next lowest ends, in r²SCAN": [{"eV higher, in the large cell": 0.1, "nearest atoms": {"Al": 3, "Cu": 1}, "shortest distance, Å": 1.83}, {"eV higher, in the large cell": 0.15, "nearest atoms": {"Al": 3, "Cu": 1}, "shortest distance, Å": 1.83}, {"eV higher, in the large cell": 1.02, "nearest atoms": {"Al": 2, "Cu": 3}, "shortest distance, Å": 1.85}]}, "doubts": ["Some of these results are doubtful; see the notes after them."], "notes_on_the_results": {"doubts": ["In r²SCAN it lies 0.7 eV above two separate defects, N bound to a vacancy on the Cu site 4i (number 1) and Cu on the Al site 2d, so it's probably only metastable against parting into those."]}}, {"defect": "N bound to a vacancy on the Al site 4i (number 1)", "the added resistivity in the dilute limit, in µΩ·cm per at.%, as a mean over directions": {"r²SCAN": 24.7, "PBEsol": 23.6, "RPBE": 23.2, "LAK": 25.1}, "the methods' range, as % of their mean": 8, "that resistivity along each axis, in r²SCAN": {"a": 30.4, "b": 19.4, "c": 22.3}, "that resistivity from the small cell, in r²SCAN": {"relaxed": 25.4, "with the host's atoms left on their sites": 26.6}, "the relaxed defect, in r²SCAN": {"nearest atoms' distances from it, Å (and those of their sites in the perfect crystal)": ["2 Al at 1.93 (2.03)", "1 Al at 1.95 (2.09)", "1 Al at 1.95 (2.87)", "1 Cu at 2.01 (1.72)"], "largest move of a host atom, Å": 0.93, "distance from the site's middle, Å": 1.95, "swelling of the crystal at a fixed number of sites, Å³, from the stress": 1.9, "Bader charge, e": -2.43}, "search": {"starts": 9, "of which ended in this form": 1, "next lowest ends, in r²SCAN": [{"eV higher, in the large cell": 0.15, "nearest atoms": {"Al": 4, "Cu": 1}, "shortest distance, Å": 1.88}, {"eV higher, in the large cell": 0.22, "nearest atoms": {"Al": 3, "Cu": 1}, "shortest distance, Å": 1.82}, {"eV higher, in the small cell": 0.57, "nearest atoms": {"Al": 3, "Cu": 2}, "shortest distance, Å": 1.89}]}, "doubts": ["Some of these results are doubtful; see the notes after them."], "notes_on_the_results": {"doubts": ["A host atom has moved 0.93 Å from its site, so the method is less reliable for it.", "In r²SCAN it lies 0.5 eV above two separate defects, N bound to a vacancy on the Cu site 4i (number 1) and Cu on the Al site 4i (number 1), so it's probably only metastable against parting into those."]}}, {"defect": "N beside a vacancy on the Al site 4i (number 2)", "the added resistivity in the dilute limit, in µΩ·cm per at.%, as a mean over directions": {"r²SCAN": 29.9, "PBEsol": 28.8, "RPBE": 28.0, "LAK": 30.2}, "the methods' range, as % of their mean": 8, "that resistivity along each axis, in r²SCAN": {"a": 37.4, "b": 26.4, "c": 25.0}, "that resistivity from the small cell, in r²SCAN": {"relaxed": 30.4, "with the host's atoms left on their sites": 31.0}, "the relaxed defect, in r²SCAN": {"nearest atoms' distances from it, Å (and those of their sites in the perfect crystal)": ["1 Al at 1.89 (1.80)", "1 Al at 1.89 (2.27)", "1 Al at 1.95 (2.51)", "1 Cu at 2.02 (1.81)", "1 Cu at 2.11 (2.04)"], "largest move of a host atom, Å": 0.59, "distance from the site's middle, Å": 1.87, "swelling of the crystal at a fixed number of sites, Å³, from the stress": 1.7, "Bader charge, e": -2.16}, "search": {"starts": 11, "of which ended in this form": 1, "next lowest ends, in r²SCAN": [{"eV higher, in the large cell": 0.15, "nearest atoms": {"Al": 2, "Cu": 2}, "shortest distance, Å": 1.81}, {"eV higher, in the large cell": 0.17, "nearest atoms": {"Al": 4, "Cu": 1}, "shortest distance, Å": 1.92}, {"eV higher, in the small cell": 0.56, "nearest atoms": {"Al": 2, "Cu": 4}, "shortest distance, Å": 1.84}]}, "doubts": ["Some of these results are doubtful; see the notes after them."], "notes_on_the_results": {"doubts": ["In r²SCAN it's only metastable, since the same atoms are 1.04 eV lower as a pair: N at a vacancy of Cu, near Cu on the Al site 4i (number 2)."]}}, {"defect": "N bound to a vacancy on the Cu site 2a", "the added resistivity in the dilute limit, in µΩ·cm per at.%, as a mean over directions": {"r²SCAN": 26.1, "PBEsol": 25.2, "RPBE": 24.5, "LAK": 26.4}, "the methods' range, as % of their mean": 7, "that resistivity along each axis, in r²SCAN": {"a": 33.3, "b": 22.6, "c": 20.9}, "that resistivity from the small cell, in r²SCAN": {"relaxed": 26.2, "with the host's atoms left on their sites": 27.1}, "the relaxed defect, in r²SCAN": {"nearest atoms' distances from it, Å (and those of their sites in the perfect crystal)": ["1 Al at 1.88 (1.74)", "1 Al at 1.89 (1.92)", "1 Al at 1.96 (2.21)", "1 Al at 2.02 (2.56)", "1 Cu at 2.11 (1.98)"], "largest move of a host atom, Å": 0.55, "distance from the site's middle, Å": 1.85, "swelling of the crystal at a fixed number of sites, Å³, from the stress": 0.2, "Bader charge, e": -2.45}, "search": {"starts": 10, "of which ended in this form": 1, "next lowest ends, in r²SCAN": [{"eV higher, in the small cell": 0.46, "nearest atoms": {"Al": 4}, "shortest distance, Å": 1.83}, {"eV higher, in the small cell": 0.61, "nearest atoms": {"Al": 4, "Cu": 1}, "shortest distance, Å": 1.87}, {"eV higher, in the small cell": 0.75, "nearest atoms": {"Al": 3, "Cu": 1}, "shortest distance, Å": 1.83}]}}, {"defect": "N bound to a vacancy on the Cu site 4i (number 1)", "the added resistivity in the dilute limit, in µΩ·cm per at.%, as a mean over directions": {"r²SCAN": 19.9, "PBEsol": 19.4, "RPBE": 19.0, "LAK": 20.0}, "the methods' range, as % of their mean": 5, "that resistivity along each axis, in r²SCAN": {"a": 26.9, "b": 15.5, "c": 17.7}, "that resistivity from the small cell, in r²SCAN": {"relaxed": 20.3, "with the host's atoms left on their sites": 23.0}, "the relaxed defect, in r²SCAN": {"nearest atoms' distances from it, Å (and those of their sites in the perfect crystal)": ["1 Al at 1.85 (1.86)", "1 Al at 1.90 (2.12)", "2 Al at 1.93 (2.05)"], "largest move of a host atom, Å": 0.27, "distance from the site's middle, Å": 1.45, "swelling of the crystal at a fixed number of sites, Å³, from the stress": -1.8}, "search": {"starts": 8, "of which ended in this form": 1, "next lowest ends, in r²SCAN": [{"eV higher, in the large cell": 0.03, "nearest atoms": {"Al": 4}, "shortest distance, Å": 1.86}, {"eV higher, in the small cell": 1.39, "nearest atoms": {"Al": 4, "Cu": 1}, "shortest distance, Å": 1.85}, {"eV higher, in the small cell": 1.68, "nearest atoms": {"Al": 3, "Cu": 2}, "shortest distance, Å": 1.81}]}, "doubts": ["Some of these results are doubtful; see the notes after them."], "notes_on_the_results": {"doubts": ["Another form lies within 0.04 eV, and may be the real one."]}}, {"defect": "N bound to a vacancy on the Cu site 4i (number 2)", "the added resistivity in the dilute limit, in µΩ·cm per at.%, as a mean over directions": {"r²SCAN": 22.8, "PBEsol": 22.1, "RPBE": 21.4, "LAK": 22.9}, "the methods' range, as % of their mean": 7, "that resistivity along each axis, in r²SCAN": {"a": 27.1, "b": 19.8, "c": 20.0}, "that resistivity from the small cell, in r²SCAN": {"relaxed": 23.1, "with the host's atoms left on their sites": 24.9}, "the relaxed defect, in r²SCAN": {"nearest atoms' distances from it, Å (and those of their sites in the perfect crystal)": ["1 Al at 1.83 (1.78)", "1 Al at 1.85 (1.90)", "1 Al at 1.87 (2.05)", "1 Cu at 2.01 (1.94)"], "largest move of a host atom, Å": 0.2, "distance from the site's middle, Å": 1.6, "swelling of the crystal at a fixed number of sites, Å³, from the stress": 2.2, "Bader charge, e": -2.28}, "search": {"starts": 7, "of which ended in this form": 2, "next lowest ends, in r²SCAN": [{"eV higher, in the small cell": 0.39, "nearest atoms": {"Al": 4, "Cu": 1}, "shortest distance, Å": 1.88}, {"eV higher, in the small cell": 0.53, "nearest atoms": {"Al": 3, "Cu": 1}, "shortest distance, Å": 1.81}, {"eV higher, in the small cell": 0.63, "nearest atoms": {"Al": 4, "Cu": 1}, "shortest distance, Å": 1.82}]}}], "lower pairs": [{"defect": "N at a vacancy of Cu, near Cu on the Al site 4i (number 2)", "the added resistivity in the dilute limit, in µΩ·cm per at.%, as a mean over directions": {"r²SCAN": 26.1, "PBEsol": 25.2, "RPBE": 24.7, "LAK": 26.3}, "the methods' range, as % of their mean": 6, "its energy less that of N beside a vacancy on the Al site 4i (number 2), which has the same atoms, eV": {"r²SCAN": -1.04, "PBEsol": -1.07, "RPBE": -0.93}, "that resistivity along each axis, in r²SCAN": {"a": 36.4, "b": 20.4, "c": 22.6}, "that resistivity from the small cell, in r²SCAN": {"relaxed": 27.1}, "the relaxed defect, in r²SCAN": {"nearest atoms' distances from it, Å (and those of their sites in the perfect crystal)": ["1 Al at 1.85 (1.85)", "1 Al at 1.90 (2.12)", "1 Al at 1.93 (2.04)", "1 Al at 1.94 (2.07)"], "largest move of a host atom, Å": 2.57, "distance from the site's middle, Å": 3.42, "its distance from the nearest site, which is Cu's, Å": 1.41, "host atoms that moved over 1 Å": ["Cu by 2.57 Å, to 0.11 Å from the nearest site, which is Al's"], "swelling of the crystal at a fixed number of sites, Å³, from the stress": -4.2}, "search": {"starts": 12, "of which ended in this form": 1, "next lowest ends, in r²SCAN": [{"eV higher, in the large cell": 1.03, "nearest atoms": {"Al": 3, "Cu": 2}, "shortest distance, Å": 1.89}]}, "doubts": ["Some of these results are doubtful; see the notes after them."], "notes_on_the_results": {"doubts": ["In r²SCAN the pair is hardly bound, if at all, as its energy is +0.10 eV against two separate defects, N bound to a vacancy on the Cu site 4i (number 1) and Cu on the Al site 4i (number 2)."]}}], "where it sits": {"about": "Each place's energy over the lowest one's, in eV, with any host atom that it replaces returned to the crystal. Vibrations are left out, and this doesn't say how much dissolves. Where a neighbour has filled the site, it's that site's atom that is returned, and the energy includes that antisite's, which can be nothing at a bound. Those of the lower pairs that have a displaced host atom are left out of all this, and can be the lowest near a bound. The energies depend on the host's chemical potentials, and are given at the two outer bounds, where one of its own point defects costs nothing. A compound that forms a second phase first can stop an eV or more short of either. A functional is left out if those defects lack it, or if in it they would form by themselves. A place that is lowest at both bounds is lowest at any composition, and otherwise these don't settle it.", "at the bound that is rich in Cu": {"between the sites": {"r²SCAN": 0.05, "PBEsol": 0.03, "RPBE": 0.12}, "at a vacancy of Cu, near Cu on the Al site 2d": {"r²SCAN": 0.65, "PBEsol": 0.66, "RPBE": 0.6}, "bound to a vacancy on the Al site 4i (number 1)": {"r²SCAN": 0.81, "PBEsol": 0.93, "RPBE": 0.72}, "beside a vacancy on the Al site 4i (number 2)": {"r²SCAN": 1.69, "PBEsol": 1.77, "RPBE": 1.49}, "bound to a vacancy on the Cu site 2a": {"r²SCAN": 0.74, "PBEsol": 0.68, "RPBE": 0.62}, "bound to a vacancy on the Cu site 4i (number 1)": {"r²SCAN": 0.0, "PBEsol": 0.0, "RPBE": 0.0}, "bound to a vacancy on the Cu site 4i (number 2)": {"r²SCAN": 0.68, "PBEsol": 0.69, "RPBE": 0.61}}, "at the bound that is rich in Al": {"between the sites": {"r²SCAN": 0.5, "PBEsol": 0.5, "RPBE": 0.52}, "at a vacancy of Cu, near Cu on the Al site 2d": {"r²SCAN": 1.56, "PBEsol": 1.59, "RPBE": 1.4}, "bound to a vacancy on the Al site 4i (number 1)": {"r²SCAN": 1.72, "PBEsol": 1.86, "RPBE": 1.52}, "beside a vacancy on the Al site 4i (number 2)": {"r²SCAN": 2.6, "PBEsol": 2.7, "RPBE": 2.28}, "bound to a vacancy on the Cu site 2a": {"r²SCAN": 0.74, "PBEsol": 0.68, "RPBE": 0.62}, "bound to a vacancy on the Cu site 4i (number 1)": {"r²SCAN": 0.0, "PBEsol": 0.0, "RPBE": 0.0}, "bound to a vacancy on the Cu site 4i (number 2)": {"r²SCAN": 0.68, "PBEsol": 0.69, "RPBE": 0.61}}, "halfway between those": {"between the sites": {"r²SCAN": 0.27, "PBEsol": 0.26, "RPBE": 0.32}, "at a vacancy of Cu, near Cu on the Al site 2d": {"r²SCAN": 1.11, "PBEsol": 1.13, "RPBE": 1.0}, "bound to a vacancy on the Al site 4i (number 1)": {"r²SCAN": 1.26, "PBEsol": 1.4, "RPBE": 1.12}, "beside a vacancy on the Al site 4i (number 2)": {"r²SCAN": 2.15, "PBEsol": 2.24, "RPBE": 1.89}, "bound to a vacancy on the Cu site 2a": {"r²SCAN": 0.74, "PBEsol": 0.68, "RPBE": 0.62}, "bound to a vacancy on the Cu site 4i (number 1)": {"r²SCAN": 0.0, "PBEsol": 0.0, "RPBE": 0.0}, "bound to a vacancy on the Cu site 4i (number 2)": {"r²SCAN": 0.68, "PBEsol": 0.69, "RPBE": 0.61}}}, "series": ["The resistivity of N between the sites in conductors for wiring", "The resistivity of foreign atoms between the sites of CuAl", "The resistivity of N paired with a vacancy or a displaced atom in conductors for wiring", "The resistivity of N in place of an atom in conductors for wiring", "The resistivity of foreign atoms on the Al site 4i (number 1) of CuAl", "The resistivity of foreign atoms on the Al site 4i (number 2) of CuAl", "The resistivity of foreign atoms on the Cu site 2a of CuAl", "The resistivity of foreign atoms on the Cu site 4i (number 1) of CuAl", "The resistivity of foreign atoms on the Cu site 4i (number 2) of CuAl"], "structures, in r²SCAN": {"crystal": {"primitive vectors, Å": [[0.0, -4.0646, 0.0], [-5.9887, 2.0323, 0.0005], [-2.067, 2.0323, -5.6235]], "atoms, Å": ["Al -4.0278 0 -2.8115", "Al -2.0112 -2.0323 -3.0278", "Al -6.0445 2.0323 -2.5952", "Al -1.4504 -2.0323 -0.0246", "Al -6.6052 2.0323 -5.5984", "Cu 0 0 0", "Cu -5.9096 0 -4.2724", "Cu -2.146 0 -1.3506", "Cu -3.792 -2.0323 -1.2823", "Cu -4.2636 2.0323 -4.3407"], "supercell, in primitive vectors": [[4, 1, 1], [-2, 1, 1], [-1, -3, 1]]}, "N between the sites": {"place in the crystal, Å": [-1.911, 0.0, -2.886], "nearest atoms, from there": ["N 0 0 0", "Al 1.863 0 0.305", "Al -0.102 -1.941 -0.248", "Al -0.102 1.941 -0.248", "Al -1.976 0 0.082", "Cu -0.383 0 1.961", "Al 1.294 0 -2.746", "Cu -1.895 -2.057 1.62", "Cu -1.895 2.057 1.62", "Cu 2.027 2.069 -1.452", "Cu 2.027 -2.069 -1.452", "Al -1.61 0 -2.825", "Cu -2.351 -2.03 -1.465", "Cu -2.351 2.03 -1.465", "Cu -0.151 2.043 -2.793", "Cu -0.151 -2.043 -2.793", "Cu 1.922 0 2.921", "Al 0.489 -2.058 2.957", "Al 0.489 2.058 2.957", "Cu 3.607 0 -1.477", "Al -2.692 0 2.925", "Cu -3.941 0 -1.373", "Cu -0.222 -4.023 1.537", "Cu -0.222 4.023 1.537", "Cu -0.253 0 4.331", "Al 3.85 2.025 0.07", "Al 3.85 -2.025 0.07"]}, "N at a vacancy of Cu, near Cu on the Al site 2d": {"place of the site that lost its atom, Å": [-4.028, 0.0, -2.811], "nearest atoms, from there": ["Cu -0.085 0 -0.123", "N -2.178 0 -0.11", "Cu 1.822 0 1.462", "Cu 0.252 -2.051 1.541", "Cu 0.252 2.051 1.541", "Cu -0.221 -2.103 -1.545", "Cu -0.221 2.103 -1.545", "Al -1.952 -1.809 0.295", "Al -1.952 1.809 0.295", "Al 0.48 0 -2.684", "Al 1.936 -1.917 -0.247", "Al 1.936 1.917 -0.247", "Al -0.498 0 2.751", "Al 3.957 0 0.233", "Cu 1.972 2.037 -2.833", "Cu 1.972 -2.037 -2.833", "Cu -1.96 2.041 2.839", "Cu -1.96 -2.041 2.839", "Al -3.996 0 -0.345", "Al 0.008 -4.052 -0.002", "Al 0.008 4.052 -0.002", "Al -2.539 -1.971 -2.771", "Al -2.539 1.971 -2.771", "Al 2.57 -2.028 2.768", "Al 2.57 2.028 2.768", "Al -3.392 0 2.764", "Al 3.402 0 -2.793", "Cu -4.122 2.071 1.503", "Cu -4.122 -2.071 1.503", "Cu -4.038 0 -2.899"]}, "N bound to a vacancy on the Al site 4i (number 1)": {"place of the site that lost its atom, Å": [-2.011, -2.032, -3.028], "nearest atoms, from there": ["N 1.897 0 0.469", "Al 0.869 0 2.128", "Cu -1.662 0 1.737", "Cu 2.11 0 -1.528", "Cu -2.277 0 -1.375", "Cu -0.079 0 -2.69", "Al 1.847 -1.924 0.414", "Al 1.847 1.924 0.414", "Al -1.873 -1.954 0.161", "Al -1.873 1.954 0.161", "Cu -0.194 -2.167 1.802", "Cu -0.194 2.167 1.802", "Al 1.361 -2.047 -2.636", "Al 1.361 2.047 -2.636", "Al -1.501 2.03 -2.633", "Al -1.501 -2.03 -2.633", "Al 3.833 0 0.253", "Al -3.962 0 0.458", "Al 0.005 -4.045 0.022", "Al 0.005 4.045 0.022", "Cu 2.015 -2.044 3.054", "Cu 2.015 2.044 3.054", "Al -2.515 2.018 3.021", "Al -2.515 -2.018 3.021", "Cu 3.732 -2.052 -1.31", "Cu 3.732 2.052 -1.31", "Cu 2.123 0 -3.966", "Al 3.499 0 3.153", "Cu 4.207 2.053 1.761", "Cu 4.207 -2.053 1.761"]}, "N beside a vacancy on the Al site 4i (number 2)": {"place in the crystal, Å": [-1.45, -2.032, -0.025], "nearest atoms, from there": ["N 0.944 0.896 1.341", "Cu -0.715 -1.986 -1.264", "Cu -0.815 2.037 1.118", "Al 2.447 0.059 0.42", "Al -0.252 0.001 2.497", "Cu 1.428 -2.143 0.035", "Cu -0.768 -2.086 1.304", "Cu -0.736 2.077 -1.385", "Cu 1.419 2.227 -0.106", "Cu -2.346 0.015 -1.246", "Cu -2.4 -0.022 1.365", "Al -0.543 0.017 -2.941", "Al 1.367 -2.021 -2.518", "Al 1.37 2.051 -2.588", "Al -3.067 -2.031 0.05", "Al -3.097 2.021 0.019", "Al 1.516 -2.145 2.617", "Al 1.654 2.001 2.703", "Al -0.036 -4.075 -0.008", "Al -0.054 4.134 -0.052", "Cu 3.606 -1.95 -1.175", "Al -2.561 -2.012 -2.774", "Al 3.332 0.014 -2.688", "Cu 3.631 1.965 -1.177", "Cu 3.579 -2.003 1.387", "Al -2.599 2.031 -2.805", "Al -2.452 1.953 3.023"]}, "N bound to a vacancy on the Cu site 2a": {"place in the crystal, Å": [0.0, 0.0, 0.0], "nearest atoms, from there": ["N -0.626 1.2 1.259", "Al 1.073 1.797 0.346", "Al 1.39 -1.961 0.059", "Al -0.045 -0.018 -2.451", "Al -1.419 -2.017 -0.111", "Cu 2.178 0.049 -1.162", "Al 0.13 -0.009 2.505", "Cu -2.285 -0.103 1.141", "Al -1.608 2.02 -0.123", "Cu -2.214 -0.037 -1.411", "Cu 2.283 -0.072 1.368", "Al -1.767 2.004 2.629", "Al 1.866 2.001 -2.68", "Al 1.925 -1.994 -2.749", "Al -1.926 -2.023 2.757", "Cu 0.001 -4.032 -0.009", "Cu -0.023 4.058 -0.031", "Al -2.011 1.992 -3.024", "Al 2.028 -2.044 3.006", "Al -2.025 -2.031 -3.038", "Al 2.052 2.018 3.095", "Cu 3.774 2.011 1.268", "Cu -3.826 -2.049 -1.308", "Cu 3.842 -2.025 -1.331", "Cu -3.851 2.029 -1.323", "Cu 3.847 -2.062 1.298"]}, "N bound to a vacancy on the Cu site 4i (number 1)": {"place of the site that lost its atom, Å": [-5.91, 0.0, -4.272], "nearest atoms, from there": ["N -0.238 0 1.429", "Al 1.662 0 1.305", "Al -2.066 0 1.127", "Al -0.651 -1.968 -1.308", "Al -0.651 1.968 -1.308", "Cu -2.147 0 -1.414", "Al -0.145 -1.902 1.749", "Al -0.145 1.902 1.749", "Cu 0.041 0 -2.668", "Cu 1.69 -2.089 -0.075", "Cu 1.69 2.089 -0.075", "Al 2.375 0 -1.329", "Cu 1.689 2.016 -2.681", "Cu 1.689 -2.016 -2.681", "Cu -0.009 -4.003 0.004", "Cu -0.009 4.003 0.004", "Cu 2.107 -2.031 2.969", "Cu 2.107 2.031 2.969", "Cu -2.26 2.074 2.98", "Cu -2.26 -2.074 2.98", "Cu -4.339 0 -0.099", "Al -3.578 2.025 -1.393", "Al -3.578 -2.025 -1.393", "Al -1.515 0 4.24", "Al 1.376 0 4.303"]}, "N bound to a vacancy on the Cu site 4i (number 2)": {"place in the crystal, Å": [-3.792, -2.032, -1.282], "nearest atoms, from there": ["N -1.29 0.94 -0.147", "Al -0.296 1.884 -1.415", "Al 1.723 0.017 -1.663", "Al -0.676 1.962 1.264", "Al -0.682 -2.004 1.287", "Al -0.2 -2.001 -1.543", "Al 2.257 0.011 1.19", "Cu -2.205 -0.047 1.351", "Cu 1.638 -2.037 -0.07", "Al -2.315 0.033 -1.366", "Cu 1.713 2.092 -0.099", "Cu -0.05 -0.027 2.712", "Cu -0.464 -0.016 -3.103", "Cu 1.576 2.007 2.519", "Cu 1.592 -2.02 2.55", "Cu 0.015 4.057 -0.022", "Cu 0.003 -4.059 -0.002", "Cu -2.113 -2.014 -2.962", "Cu -2.101 2.051 -3.059", "Al -3.638 -2.039 1.24", "Cu -4.399 -0.017 -0.047", "Al -3.698 2.034 1.276", "Al 3.724 -2.022 -1.316", "Al -2.141 0.007 3.89", "Cu 3.784 -2.021 1.283", "Al 3.765 2.033 -1.322"]}, "N at a vacancy of Cu, near Cu on the Al site 4i (number 2)": {"place of the site that lost its atom, Å": [-1.45, -2.032, -0.025], "nearest atoms, from there": ["Cu 0.01 -0.021 0.103", "Cu -0.693 1.969 -1.301", "Cu 1.444 2.059 0.028", "Cu 1.454 -2.077 0.103", "Cu -0.756 -2.048 1.296", "Cu -0.759 2.054 1.298", "Cu -2.381 0.053 -1.222", "Cu -2.391 -0.012 1.343", "Al -0.438 -0.003 2.72", "Al 2.769 -0.012 0.068", "Al -0.535 -0.112 -3.006", "N -0.454 -2.017 -2.718", "Al 1.374 -2.03 -2.426", "Al 1.379 1.975 -2.559", "Al 1.507 2.04 2.598", "Al 1.522 -2.042 2.624", "Al -3.077 -2.034 0.012", "Al -3.1 2.045 0.065", "Al -0.045 -4.01 -0.026", "Al -0.008 4.056 -0.011", "Al -2.355 -2.022 -2.621", "Al -2.569 2.021 -2.771", "Cu 3.635 2.012 -1.249", "Cu 3.642 -2.025 -1.212", "Cu 3.602 2.019 1.368", "Al 3.377 -0.01 -2.771", "Cu 3.619 -2.031 1.388", "Cu 1.558 0.041 -4.296", "Cu -2.389 -4.122 -1.252", "Al -0.547 -3.919 -3.065", "Al 0.82 -2.032 -5.56", "Cu 1.563 -4.104 -4.299", "Al -2.071 -2.032 -5.621"]}}, "run_times": ["r²SCAN relaxation of the perfect crystal in our DFT code (10 atoms): 43 s on 8 vCPUs (AMD EPYC).", "r²SCAN relaxations from several starts, without symmetry, in our DFT code, 16 runs (80 to 81 atoms): 335 to 5,048 s each on 16 vCPUs (AMD EPYC, Intel Xeon).", "r²SCAN relaxation in our DFT code, in which at least one calculation stopped for want of memory, 18 runs: 202 to 3,070 s each on 16 vCPUs (AMD EPYC, AMD EPYC 9755, Intel Xeon, Intel Xeon 6975P-C).", "r²SCAN relaxation in our DFT code, 18 runs (240 to 241 atoms): 28 to 48 s each on one H100.", "r²SCAN search for lower electronic states in our DFT code, 8 runs (80 to 81 atoms): 352 to 1,677 s each on 16 vCPUs (AMD EPYC, Intel Xeon, Intel Xeon 6975P-C).", "PBEsol stresses of the perfect crystal, for its volume, in our DFT code (10 atoms): 108 s on 8 vCPUs (AMD EPYC).", "PBEsol search for lower electronic states in our DFT code, 5 runs (80 to 81 atoms): 199 to 906 s each on 16 vCPUs (AMD EPYC, Intel Xeon).", "RPBE stresses of the perfect crystal, for its volume, in our DFT code (10 atoms): 80 s on 8 vCPUs (AMD EPYC).", "RPBE search for lower electronic states in our DFT code, 8 runs (80 to 81 atoms): 239 to 742 s each on 16 vCPUs (AMD EPYC, Intel Xeon, Intel Xeon 6975P-C).", "r²SCAN residual resistivity in our DFT code, in which at least one calculation stopped for want of memory, 6 runs: 435 to 1,175 s each on 16 vCPUs (AMD EPYC, Intel Xeon, Intel Xeon 6975P-C).", "r²SCAN residual resistivity in our DFT code, 6 runs (240 to 241 atoms): 39 to 56 s each on one H100.", "PBEsol residual resistivity in our DFT code, in which at least one calculation stopped for want of memory, 7 runs: 109 to 569 s each on 16 vCPUs (AMD EPYC, AMD EPYC 9R45, Intel Xeon, Intel Xeon 6975P-C).", "PBEsol residual resistivity in our DFT code, 7 runs (240 to 241 atoms): 27 to 40 s each on one H100.", "RPBE residual resistivity in our DFT code, in which at least one calculation stopped for want of memory, 7 runs: 108 to 633 s each on 16 vCPUs (AMD EPYC, Intel Xeon, Intel Xeon 6975P-C).", "RPBE residual resistivity in our DFT code, 7 runs (240 to 241 atoms): 32 to 38 s each on one H100.", "LAK stresses of the perfect crystal, for its volume, in our DFT code (10 atoms): 170 s on 8 vCPUs (AMD EPYC).", "LAK residual resistivity in our DFT code, in which at least one calculation stopped for want of memory, 8 runs: 162 to 703 s each on 16 vCPUs (AMD EPYC, Intel Xeon 6975P-C, Intel Xeon Platinum 8488C).", "LAK residual resistivity in our DFT code, 8 runs (240 to 241 atoms): 41 to 55 s each on one H100.", "r²SCAN residual resistivity in our DFT code, 15 runs (80 to 240 atoms): 210 to 1,164 s each on 16 vCPUs (AMD EPYC, AMD EPYC 9R45, Intel Xeon, Intel Xeon 6975P-C).", "r²SCAN single point on the perfect supercell in our DFT code, 2 runs (80 to 240 atoms): 45 to 86 s each on 16 vCPUs (AMD EPYC).", "PBEsol single point on the perfect supercell in our DFT code (240 atoms): 87 s on 16 vCPUs (AMD EPYC).", "RPBE single point on the perfect supercell in our DFT code (240 atoms): 68 s on 16 vCPUs (AMD EPYC).", "r²SCAN stresses of the perfect crystal, for its volume, in our DFT code (10 atoms): 105 s on 8 vCPUs (AMD EPYC).", "PBEsol residual resistivity in our DFT code (240 atoms): 440 s on 16 vCPUs (AMD EPYC).", "RPBE residual resistivity in our DFT code (240 atoms): 527 s on 16 vCPUs (AMD EPYC).", "PBEsol search for lower electronic states in our DFT code, in which at least one calculation stopped for want of memory, 3 runs: 284 to 364 s each on 16 vCPUs (AMD EPYC).", "PBEsol search for lower electronic states in our DFT code, 3 runs (80 atoms): 21 to 25 s each on one H100."]}